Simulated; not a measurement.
{"material": "amorphous SiO₂/largely crystalline HfO₂ with an oxide layer of 75% Na and 25% Ti", "family": "dipole layers between amorphous silica and largely crystalline hafnia", "design": {"dopant": "Ti", "codopant": "Na", "share": 75}, "added_cations_1e14_per_cm2": {"Na": 5.44, "Ti": 1.81}, "method": "Learned potentials made this structure. NEP89 quenched the two films, and PET-MAD relaxed them, and then, with every mass set to 25 u, melted the middle of the stack at 5000 K, held it at 3200 K for 4.5 ps, cooled it to 1400 K in 9 ps and then to 100 K, and relaxed it. r²SCAN at 500 eV (PAW, Γ point, dipole correction) then relaxed it for up to 12 steps, towards 0.12 eV/Å. Atoms tagged 0 stayed where the potentials put them, and those tagged 2 moved as one body. The undoped stacks' and crystalline oxides' values were calculated beforehand in the DFT code, with the same PAW files. A threshold shift is the vacuum step of a blank, which is the same stack with a layer of HfO₂, less this stack's.", "check_against_measurements": "This method missed its check: for six elements, differences between mean shifts were 0.32 V off, where 0.25 was allowed and predicting no change gives 0.44. That supports a large change's direction, and not its size. The other quantities are unchecked. No measured shift was compared for Na. Measured with Ti alone, in other stacks: about +0.25 V for 1 nm of its oxide (Maeng et al., Applied Physics Letters 96, 082905, 2010).", "limits": "There is no silicon channel, gate metal or fixed charge, and the layer was put at the interface by hand. The potentials have no explicit long-range electrostatics. PET-MAD's energies favour large dipoles more than r²SCAN's do, so it probably exaggerates differences between layers. The slab's free faces can set its gap. The melt's height is fixed by an assumed volume for each oxide, which the added thickness mostly repeats.", "note": "This is one small glass. Its step scatters from glass to glass by 0.6 to 1.2 V, depending on the layer, so only the mean of many is a prediction. A state's shares are as the DFT code divides it among the atoms, and another division would give other shares.", "zero_of_the_shifts": "The blank only adds HfO₂ to HfO₂, which should shift nothing, yet its vacuum step lies 0.26 ± 0.05 V from that of the stack with no layer, for an unknown cause. So the zero of these shifts is unsure by about that much, and those from the blank were mostly more negative than the measured ones.", "threshold_shift_of_all_cells_V": {"mean": -1.309, "standard_error": 0.075, "cells": 128, "mean_from_the_stack_with_no_layer": -1.045}, "r2SCAN": {"vacuum_step_hafnia_less_silica_eV": 0.467, "slab_gap_eV": 2.977, "highest_filled_state_shares": {"O": 0.93, "Si": 0.07, "Hf": 0.0, "Na": 0.0, "Ti": 0.0}, "lowest_empty_state_shares": {"O": 0.19, "Si": 0.02, "Hf": 0.01, "Na": 0.01, "Ti": 0.78}, "threshold_shift_V": -1.483, "largest_force_left_eV_per_angstrom": 0.583, "dopants": {"Na": {"effective_coordination_number": 4.82, "oxygen_bond_angstrom": 2.423, "share_of_its_oxygens_on_Si": 0.53, "share_of_its_oxygens_on_Hf": 0.57}, "Ti": {"effective_coordination_number": 4.63, "oxygen_bond_angstrom": 1.882, "share_of_its_oxygens_on_Si": 0.33, "share_of_its_oxygens_on_Hf": 0.56}}, "Si_O_Si_bridges": 44, "oxygens_on_one_Si": 8, "O_O_bonds": 0}, "structure_from_the_learned_potentials": {"cell_angstrom": [10.5, 10.5, 28.0], "elements": "O Si O O O Si Si Si Si O O Si O O O O Si O O O O O O Si O Si O O O O O Si O O O O Si O O Si O O Si O Si Si O O O Si Si Si Si O Si Si O Si O O O Si Si O O O O O O O O O O Hf O O O Hf Hf Hf O O O Hf O O O O Hf Hf Hf Hf O Hf Hf O O O O O Hf Hf O O O Hf Hf Hf O O O O O O O Hf O O O O O O O Hf O O Hf Hf Hf O O Hf O O O O Hf O O O O O O Hf O Na O O O O Na Na Na O Na Na O Ti Ti", "tags": "100111011111110000011000110101110111101010111000010100011101000001110001222211122121211111112122112221212221222211121112211212122111221122112212111111111111111", "positions_angstrom": [[7.634, 8.869, 10.489], [4.524, 10.298, 5.699], [1.972, 4.996, 6.245], [3.191, 0.279, 9.385], [1.98, 2.318, 10.49], [3.681, 5.064, 11.785], [3.104, 3.962, 6.815], [1.207, 3.666, 11.01], [6.3, 7.963, 10.114], [0.572, 8.242, 10.493], [2.218, 4.901, 11.122], [0.515, 9.029, 11.963], [4.525, 2.614, 9.683], [7.431, 0.771, 11.763], [4.598, 0.019, 7.337], [3.506, 0.895, 5.036], [0.924, 6.164, 6.71], [7.426, 4.479, 6.092], [9.435, 8.549, 8.409], [0.356, 3.538, 12.386], [6.482, 6.82, 9.11], [1.912, 10.171, 6.641], [0.801, 6.593, 8.279], [9.848, 1.529, 6.043], [1.638, 10.2, 11.736], [9.279, 3.774, 12.808], [3.828, 8.836, 5.475], [7.587, 0.096, 14.38], [4.62, 3.964, 6.148], [3.915, 3.791, 12.734], [0.165, 3.965, 9.824], [10.308, 7.441, 9.29], [3.237, 8.404, 7.994], [7.562, 4.26, 16.585], [4.773, 5.001, 10.549], [3.872, 9.067, 12.444], [3.438, 1.586, 10.334], [7.57, 10.186, 7.292], [8.521, 4.134, 11.283], [2.565, 8.672, 6.519], [9.584, 9.812, 11.967], [9.697, 3.078, 6.45], [7.521, 1.292, 13.338], [5.911, 7.562, 11.687], [4.707, 7.748, 12.746], [2.15, 1.126, 5.919], [9.974, 0.565, 7.356], [9.91, 5.659, 6.326], [6.497, 2.114, 6.679], [4.677, 4.207, 9.152], [7.138, 0.727, 6.109], [8.353, 10.175, 11.004], [8.919, 4.444, 6.798], [8.658, 4.427, 8.416], [4.135, 9.626, 8.622], [9.238, 4.735, 9.888], [5.217, 9.159, 9.672], [3.021, 10.413, 12.606], [6.092, 4.233, 8.294], [3.874, 1.069, 11.794], [2.488, 2.455, 6.815], [8.942, 10.105, 8.174], [6.124, 3.7, 6.751], [1.508, 7.546, 6.036], [8.492, 1.073, 5.264], [9.402, 6.336, 10.067], [8.942, 0.368, 9.622], [0.74, 8.294, 13.357], [3.309, 4.565, 8.28], [6.03, 0.002, 5.163], [0.724, 1.404, 5.186], [2.798, 6.855, 15.19], [3.646, 2.738, 21.146], [5.396, 3.855, 21.428], [0.149, 5.265, 20.946], [5.389, 5.226, 22.896], [2.21, 3.868, 19.174], [6.996, 7.73, 18.51], [7.106, 4.067, 18.454], [7.148, 1.272, 22.537], [7.146, 0.015, 20.955], [8.6, 8.95, 19.356], [1.894, 10.476, 22.909], [7.904, 0.356, 18.728], [7.143, 7.989, 21.138], [1.741, 1.264, 16.552], [8.418, 6.442, 17.916], [8.96, 4.886, 13.896], [8.808, 5.817, 16.0], [3.75, 8.901, 18.217], [0.198, 2.977, 18.611], [1.184, 8.065, 15.358], [3.634, 5.266, 20.946], [6.588, 9.117, 15.46], [8.899, 3.854, 21.43], [8.892, 5.228, 22.897], [9.709, 1.094, 18.172], [5.074, 3.508, 19.271], [8.901, 10.476, 22.907], [5.396, 10.476, 22.91], [5.393, 9.106, 21.437], [3.484, 1.947, 19.146], [3.643, 0.014, 20.953], [1.976, 9.236, 19.19], [0.148, 2.739, 21.148], [3.639, 6.517, 22.531], [1.896, 3.856, 21.434], [0.995, 10.405, 17.757], [0.147, 0.016, 20.949], [0.142, 7.99, 21.141], [5.4, 2.419, 22.957], [1.888, 7.669, 22.961], [7.321, 9.6, 17.297], [7.034, 2.03, 18.25], [5.469, 8.936, 19.348], [3.647, 1.269, 22.537], [4.021, 2.4, 15.385], [8.941, 3.745, 19.323], [2.651, 0.276, 14.097], [1.898, 2.418, 22.964], [5.394, 7.666, 22.959], [1.612, 1.473, 19.18], [5.478, 7.878, 16.912], [7.141, 6.519, 22.526], [10.429, 3.795, 16.938], [7.138, 5.265, 20.942], [3.89, 5.277, 18.759], [8.894, 9.107, 21.433], [0.148, 1.267, 22.537], [5.48, 5.014, 14.624], [3.894, 4.812, 16.857], [4.55, 6.388, 15.802], [7.15, 2.74, 21.143], [8.889, 7.668, 22.958], [5.874, 5.909, 18.68], [7.796, 7.352, 15.286], [1.892, 9.107, 21.434], [3.641, 7.989, 21.147], [6.291, 2.334, 13.452], [4.99, 10.274, 15.498], [1.892, 5.227, 22.908], [8.897, 2.419, 22.964], [2.59, 9.293, 16.537], [0.142, 6.52, 22.531], [8.83, 2.294, 13.38], [6.427, 2.871, 11.136], [3.742, 6.465, 12.536], [0.191, 6.464, 15.896], [3.178, 7.01, 18.241], [4.02, 0.546, 17.93], [8.859, 2.367, 15.995], [10.423, 7.328, 18.774], [7.403, 6.466, 13.177], [0.018, 9.103, 16.651], [1.718, 4.672, 15.912], [0.889, 0.477, 9.503], [5.37, 7.77, 14.213], [4.947, 3.356, 14.218], [3.399, 0.656, 15.792]]}, "structure_after_r2SCAN": {"cell_angstrom": [10.5, 10.5, 28.0], "elements": "O Si O O O Si Si Si Si O O Si O O O O Si O O O O O O Si O Si O O O O O Si O O O O Si O O Si O O Si O Si Si O O O Si Si Si Si O Si Si O Si O O O Si Si O O O O O O O O O O Hf O O O Hf Hf Hf O O O Hf O O O O Hf Hf Hf Hf O Hf Hf O O O O O Hf Hf O O O Hf Hf Hf O O O O O O O Hf O O O O O O O Hf O O Hf Hf Hf O O Hf O O O O Hf O O O O O O Hf O Na O O O O Na Na Na O Na Na O Ti Ti", "tags": "100111011111110000011000110101110111101010111000010100011101000001110001222211122121211111112122112221212221222211121112211212122111221122112212111111111111111", "positions_angstrom": [[7.653, 8.955, 10.481], [4.524, 10.298, 5.699], [1.972, 4.996, 6.245], [3.189, 0.248, 9.374], [2.014, 2.309, 10.381], [3.744, 5.035, 11.814], [3.104, 3.962, 6.815], [1.288, 3.673, 10.9], [6.415, 7.996, 9.917], [0.606, 8.282, 10.405], [2.32, 4.879, 11.066], [0.567, 9.044, 11.873], [4.542, 2.552, 9.587], [7.487, 0.897, 11.664], [4.598, 0.019, 7.337], [3.506, 0.895, 5.036], [0.924, 6.164, 6.71], [7.426, 4.479, 6.092], [9.435, 8.549, 8.409], [0.457, 3.474, 12.269], [6.721, 7.012, 8.776], [1.912, 10.171, 6.641], [0.801, 6.593, 8.279], [9.848, 1.529, 6.043], [1.736, 10.159, 11.643], [9.415, 3.813, 12.703], [3.828, 8.836, 5.475], [7.789, 0.2, 14.203], [4.62, 3.964, 6.148], [3.868, 3.876, 12.922], [0.25, 4.037, 9.73], [10.307, 7.45, 9.267], [3.237, 8.404, 7.994], [7.885, 4.016, 16.137], [4.853, 4.854, 10.591], [4.052, 9.071, 12.311], [3.459, 1.563, 10.29], [7.57, 10.186, 7.292], [8.61, 4.137, 11.223], [2.565, 8.672, 6.519], [9.655, 9.87, 11.914], [9.697, 3.078, 6.45], [7.554, 1.433, 13.232], [5.968, 7.398, 11.383], [4.882, 7.722, 12.523], [2.15, 1.126, 5.919], [9.974, 0.565, 7.356], [9.91, 5.659, 6.326], [6.497, 2.114, 6.679], [4.675, 4.162, 9.144], [7.138, 0.727, 6.109], [8.402, 10.248, 10.981], [8.919, 4.444, 6.798], [8.658, 4.427, 8.416], [4.135, 9.626, 8.622], [9.304, 4.76, 9.846], [5.272, 9.174, 9.602], [3.124, 10.36, 12.506], [6.092, 4.233, 8.294], [3.923, 1.084, 11.748], [2.488, 2.455, 6.815], [8.942, 10.105, 8.174], [6.124, 3.7, 6.751], [1.508, 7.546, 6.036], [8.492, 1.073, 5.264], [9.419, 6.356, 10.066], [8.99, 0.406, 9.591], [0.786, 8.18, 13.18], [3.309, 4.565, 8.28], [6.03, 0.002, 5.163], [0.724, 1.404, 5.186], [3.113, 6.966, 14.859], [4.02, 2.376, 20.597], [5.77, 3.492, 20.878], [0.523, 4.902, 20.397], [5.763, 4.863, 22.347], [2.529, 3.696, 18.576], [7.48, 7.537, 17.726], [7.489, 3.948, 18.036], [7.523, 0.909, 21.988], [7.52, -0.347, 20.406], [8.998, 8.683, 18.742], [2.269, 10.113, 22.36], [8.219, 0.207, 18.388], [7.517, 7.626, 20.589], [2.16, 1.371, 16.681], [8.784, 5.89, 17.83], [9.265, 5.011, 13.733], [9.262, 5.498, 15.881], [4.145, 8.735, 17.955], [0.602, 2.805, 18.06], [1.43, 8.091, 15.131], [4.008, 4.903, 20.397], [6.783, 9.15, 15.129], [9.273, 3.491, 20.881], [9.266, 4.866, 22.348], [10.081, 0.972, 17.856], [5.46, 3.356, 18.716], [9.275, 10.114, 22.358], [5.77, 10.114, 22.361], [5.767, 8.744, 20.888], [3.717, 1.823, 18.4], [4.017, -0.348, 20.404], [2.239, 8.835, 18.773], [0.522, 2.376, 20.599], [4.013, 6.154, 21.982], [2.27, 3.494, 20.885], [1.278, 10.238, 17.644], [0.522, -0.346, 20.4], [0.516, 7.628, 20.592], [5.774, 2.056, 22.408], [2.262, 7.306, 22.412], [7.573, 9.652, 16.872], [7.44, 1.86, 17.746], [5.945, 8.58, 18.852], [4.021, 0.907, 21.988], [4.343, 2.201, 15.407], [9.345, 3.453, 18.801], [2.666, 0.139, 13.994], [2.273, 2.056, 22.415], [5.768, 7.304, 22.41], [2.07, 1.216, 19.08], [5.563, 8.1, 16.475], [7.515, 6.157, 21.977], [10.665, 3.768, 16.439], [7.513, 4.902, 20.393], [4.253, 5.034, 18.22], [9.268, 8.744, 20.884], [0.522, 0.905, 21.988], [5.818, 5.109, 14.383], [4.126, 4.596, 16.266], [4.792, 6.427, 15.598], [7.524, 2.377, 20.594], [9.263, 7.306, 22.409], [6.159, 5.76, 17.834], [7.969, 7.196, 15.676], [2.266, 8.744, 20.885], [4.016, 7.627, 20.598], [6.306, 2.442, 13.376], [5.196, 10.245, 14.867], [2.267, 4.864, 22.359], [9.271, 2.057, 22.415], [2.839, 9.279, 16.319], [0.516, 6.158, 21.982], [8.875, 2.406, 13.308], [6.482, 2.972, 11.049], [3.826, 6.507, 12.384], [0.532, 6.497, 15.854], [3.648, 6.802, 17.626], [4.482, 0.271, 17.477], [8.959, 1.996, 15.796], [10.848, 6.834, 18.446], [7.448, 6.281, 13.262], [0.288, 9.271, 16.249], [1.978, 4.676, 15.398], [0.904, 0.448, 9.47], [5.76, 7.713, 13.888], [5.052, 3.479, 14.336], [3.712, 0.458, 15.573]]}, "run_times": ["melt and quench of 2 cells with the learned potential PET-MAD, 64 runs (159 atoms): 2,550 to 6,234 s each on 4 vCPUs (AMD EPYC, Intel Xeon).", "r²SCAN relaxation, 128 runs (159 atoms): 99 to 938 s each on 16 vCPUs (AMD EPYC, Intel Xeon).", "HSE06 single point, 4 runs (159 atoms): 542 to 815 s each on 16 vCPUs (AMD EPYC, Intel Xeon)."]}